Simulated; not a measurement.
{"formula": "NpZn3As3", "space_group": "R-3", "property": "magnetic ground state among collinear orders", "method": {"name": "r²SCAN", "program": "dft", "known_error": "On compounds of Ce, Yb and the actinides in our tests, it told rightly whether a magnet has a net moment or is an antiferromagnet in 29 of 41, and gave moments to 30 of 43 that have no magnetic order."}, "notes": ["The moments are spins alone, and a site's is that within a sphere whose radius is about 0.4 of its atom's shortest bond.", "The values with spin–orbit coupling rest on a further run, with no atom moved and the spins started along c. All the others leave it out. A small change in an actinide's spin doesn't show that the coupling matters little.", "A partly filled 5f shell has several states in r²SCAN, and a calculation can end in one that is up to 0.1 eV per atom above the lowest, with another gap and another ranking of the magnetic orders.", "The moments on neptunium are the spins alone, without the orbital moment, which opposes the spin and is usually as large or larger. The real moments on neptunium, and their order, may be quite different, or they may vanish.", "The ground state's two gaps alone don't show whether spin–orbit coupling has inverted the bands.", "With spin–orbit coupling a gap in r²SCAN is usually too narrow, unless the bands are inverted, so it needn't be nearer the real one than the gap without."], "caution": "Some of these results are doubtful; see the notes after them.", "values": {"magnetic_order": "ferromagnetic", "kind_of_order_is_decided_in_this_method": false, "net_moment_μB_per_formula_unit": 4.0, "magnetisation_T": 0.3, "site_moments_μB": {"Np": 3.73}, "with_spin_orbit": {"sizes_of_spin_moments_μB": {"Np": 3.59}, "net_spin_moment_μB_per_formula_unit": 3.88}, "without_it_on_the_same_k_points": {"sizes_of_spin_moments_μB": {"Np": 3.74}, "net_spin_moment_μB_per_formula_unit": 4.0}, "list_of_orders_from_another_structure_or_filling": [{"order": "spins opposed in 1/3 of the Np–Np pairs at 4.14 Å and none at 6.86 Å", "energy_meV_per_magnetic_atom": -19.5}, {"order": "spins opposed in 1/3 of the Np–Np pairs at 4.14 Å and all at 6.86 Å", "energy_meV_per_magnetic_atom": -16.2}, {"order": "spins opposed in none of the Np–Np pairs at 4.14 Å and all at 6.86 Å", "energy_meV_per_magnetic_atom": -3.9}, {"order": "parallel spins", "energy_meV_per_magnetic_atom": 0}, {"order": "spins opposed in all of the Np–Np pairs at 4.14 Å and none at 6.86 Å", "energy_meV_per_magnetic_atom": 13.9}]}, "structure": {"cell": {"a": 7.167, "c": 20.678}, "sites": [["Np", "6c", 0, 0, 0.1662], ["Zn", "18f", -0.0029, 0.3324, 0.2889], ["As", "18f", -0.0017, 0.6638, 0.9186]], "relaxed_in": "r²SCAN", "starting_structure": "a guess, made by putting other elements into another crystal's structure, and relaxing or resizing it with learned potentials"}, "ground_state": {"method": "r²SCAN", "program": "dft", "energy_above_hull_meV_per_atom": 0}, "notes_on_the_results": {"notes": ["By their coarse meshes of k-points, the list's energies can be several meV off.", "The runs in the list of orders had another structure, spin state or filling of the orbitals than the ground state, so their energies don't measure the coupling of its spins.", "The magnetic order is undecided, since an order that lay near or below parallel spins in rougher runs has no final run on this structure. The values are for the lowest that has one.", "This is the lowest state found from eight collinear starts. The list's distances and energies, per Np, are from rougher runs with fewer k-points, on the structure to which parallel spins first relaxed. With the two compared states relaxed and with the full k-points, the best other state lies 2.2 meV per Np higher. The list leaves out further states, from +9.6 up. In the list, the state at 0 is a metal.", "Parallel spins gain 27 meV per Np by a distortion that changes the crystal's symmetry, to which an opposed order led. Much of that gain may come from another filling of the f orbitals, and not from the atoms' moves.", "A distortion to a lower symmetry strains the crystal by up to 0.4% and shifts atoms by up to 0.04 Å, which is averaged out in the structure that is given.", "Another order, which lay 3.9 meV per Np below parallel spins in the rougher runs, has no final run on this state's structure. So their lead may be smaller.", "In r²SCAN, a gap as narrow as this crystal's is often half the real one, or less."]}}